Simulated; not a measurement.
{"material": "amorphous SiO₂/largely crystalline HfO₂ with an oxide layer of 50% Be and 50% Tm", "family": "dipole layers between amorphous silica and largely crystalline hafnia", "design": {"dopant": "Be", "codopant": "Tm", "share": 50}, "added_cations_1e14_per_cm2": {"Be": 3.63, "Tm": 3.63}, "method": "Learned potentials made this structure. NEP89 quenched the two films, and PET-MAD relaxed them, and then, with every mass set to 25 u, melted the middle of the stack at 5000 K, held it at 3200 K for 4.5 ps, cooled it to 1400 K in 9 ps and then to 100 K, and relaxed it. r²SCAN in our DFT code at 500 eV (PAW, Γ point, dipole correction) then relaxed it for up to 12 steps, towards 0.12 eV/Å. Atoms tagged 0 stayed where the potentials put them, and those tagged 2 moved as one body. The undoped stacks' and crystalline oxides' values were calculated beforehand in our DFT code, with the same PAW files. A threshold shift is the vacuum step of a blank, which is the same stack with a layer of HfO₂, less this stack's. The learned potential is poor for open 4f shells, so it melted Lu in place of Tm, and only the DFT relaxation tells the two apart. There Tm is trivalent, with its 4f electrons held in the core, so their levels are left out of the gap.", "check_against_measurements": "This method missed its check: for six elements, differences between mean shifts were 0.32 V off, where 0.25 was allowed and predicting no change gives 0.44. That supports a large change's direction, and not its size. The other quantities are unchecked. No measured shift was compared for Be. No measured shift was compared for Tm.", "limits": "There is no silicon channel, gate metal or fixed charge, and the layer was put at the interface by hand. The potentials have no explicit long-range electrostatics. PET-MAD's energies favour large dipoles more than r²SCAN's do, so it probably exaggerates differences between layers. The slab's free faces can set its gap. The melt's height is fixed by an assumed volume for each oxide, which the added thickness mostly repeats.", "note": "This is one small glass. Its step scatters from glass to glass by 0.6 to 1.2 V, depending on the layer, so only the mean of many is a prediction. A state's shares are as our DFT code divides it among the atoms, and another division would give other shares.", "caution": "Some of these results are doubtful; see the notes after them.", "zero_of_the_shifts": "The blank only adds HfO₂ to HfO₂, which should shift nothing, yet its vacuum step lies 0.26 ± 0.05 V from that of the stack with no layer, for an unknown cause. So the zero of these shifts is unsure by about that much, and those from the blank were mostly more negative than the measured ones. This layer's mean shift is negative from the blank and positive from the stack with no layer, so the calculation doesn't show which way it moves a threshold.", "threshold_shift_of_all_cells_V": {"mean": -0.06, "standard_error": 0.083, "cells": 127, "mean_from_the_stack_with_no_layer": 0.203}, "r2SCAN": {"vacuum_step_hafnia_less_silica_eV": -1.296, "slab_gap_eV": 4.383, "highest_filled_state_shares": {"O": 0.94, "Si": 0.01, "Hf": 0.03, "Be": 0.01, "Tm": 0.01}, "lowest_empty_state_shares": {"O": 0.41, "Si": 0.0, "Hf": 0.58, "Be": 0.0, "Tm": 0.0}, "threshold_shift_V": -0.312, "largest_force_left_eV_per_angstrom": 0.106, "dopants": {"Be": {"effective_coordination_number": 3.73, "oxygen_bond_angstrom": 1.638, "share_of_its_oxygens_on_Si": 0.2, "share_of_its_oxygens_on_Hf": 0.87}, "Tm": {"effective_coordination_number": 4.67, "oxygen_bond_angstrom": 2.161, "share_of_its_oxygens_on_Si": 0.53, "share_of_its_oxygens_on_Hf": 0.53}}, "Si_O_Si_bridges": 42, "oxygens_on_one_Si": 12, "O_O_bonds": 0}, "structure_from_the_learned_potentials": {"cell_angstrom": [10.5, 10.5, 28.0], "elements": "O O O Si O Si O Si O O O Si Si O Si O Si O O Si O O O Si Si O O O Si Si O Si O Si O Si O Si O Si O O Si O Si O O O O Si O O O O O O O O O O Si O Si O Si O O O O O Si O Hf Hf O Hf O O O O O O Hf O Hf Hf O Hf O Hf O O O O O Hf Hf Hf O O Hf O Hf O O O O Hf Hf O O O Hf O O O Hf O O Hf O O O Hf O O O O O O Hf O Hf O O O Hf O O Hf O O Hf O O O O Be Tm Be Tm O Be O O Tm O Be O Tm O O", "tags": "111010011010001111101001000000111001010101100100101101010011110010001110222112122122121111221112111212121121212122121122212221212111212212121221111111111111111111", "positions_angstrom": [[2.55, 5.865, 9.853], [2.109, 0.118, 12.546], [4.511, 0.584, 9.739], [3.048, 6.274, 8.37], [5.626, 5.461, 9.423], [3.704, 4.766, 5.905], [3.866, 1.414, 7.416], [1.556, 9.284, 11.847], [0.453, 6.781, 14.393], [5.513, 8.206, 5.29], [6.022, 4.892, 14.92], [8.765, 9.824, 6.223], [5.03, 0.634, 8.232], [2.208, 0.648, 5.467], [1.758, 6.655, 13.421], [5.677, 7.888, 12.653], [5.598, 7.005, 8.894], [10.028, 10.329, 9.698], [8.32, 1.729, 9.762], [8.962, 6.721, 6.414], [6.727, 5.821, 11.699], [8.94, 5.704, 7.694], [10.147, 10.12, 5.379], [2.53, 4.946, 11.173], [7.987, 1.631, 8.21], [7.657, 6.452, 5.444], [0.04, 3.918, 8.851], [5.44, 9.821, 7.341], [5.764, 9.775, 5.734], [8.961, 4.293, 8.49], [2.216, 7.944, 12.507], [6.754, 7.478, 11.523], [2.154, 3.43, 10.548], [3.611, 1.467, 5.815], [2.461, 5.691, 5.302], [6.636, 4.69, 10.463], [8.666, 0.412, 7.413], [9.368, 0.959, 10.669], [1.766, 6.825, 7.549], [1.021, 10.354, 9.042], [6.324, 6.992, 7.488], [8.126, 4.582, 9.832], [3.171, 0.739, 13.64], [6.371, 1.542, 8.282], [6.106, 6.777, 5.882], [0.011, 9.077, 12.29], [8.414, 3.063, 7.56], [5.112, 5.533, 5.479], [1.792, 9.47, 10.212], [1.471, 6.856, 5.94], [6.304, 7.899, 10.025], [1.386, 1.475, 8.977], [4.819, 0.511, 5.139], [4.46, 6.012, 16.97], [8.879, 8.308, 6.819], [6.095, 3.296, 10.922], [3.632, 4.993, 7.526], [3.628, 3.132, 5.493], [3.064, 6.327, 14.361], [8.61, 0.266, 11.893], [8.944, 9.294, 12.515], [8.208, 8.102, 11.714], [1.202, 9.896, 5.885], [1.726, 8.403, 5.405], [9.775, 5.828, 15.119], [1.096, 9.805, 7.489], [4.09, 7.516, 8.569], [7.354, 10.024, 5.406], [4.412, 2.102, 16.477], [10.45, 2.139, 11.017], [0.827, 2.785, 9.79], [10.402, 6.494, 5.672], [4.257, 9.411, 22.427], [9.514, 9.406, 22.44], [5.404, 0.658, 22.861], [3.194, 9.238, 18.75], [1.934, 4.189, 19.206], [0.477, 2.406, 21.043], [4.732, 1.567, 18.911], [5.729, 5.91, 21.042], [5.4, 4.161, 22.857], [1.866, 9.273, 17.252], [4.253, 5.908, 22.427], [8.26, 2.407, 20.857], [5.852, 0.773, 17.311], [1.595, 0.658, 21.325], [6.851, 3.843, 19.33], [0.621, 7.656, 17.453], [3.876, 10.067, 14.474], [8.503, 5.905, 18.572], [0.48, 9.408, 21.044], [8.255, 5.91, 20.856], [2.104, 0.638, 19.172], [9.367, 4.148, 18.597], [2.008, 6.224, 17.005], [1.59, 7.657, 21.321], [5.337, 4.064, 16.597], [2.943, 2.512, 18.627], [7.093, 7.676, 19.145], [2.964, 0.663, 22.8], [8.626, 0.045, 15.538], [0.157, 7.653, 22.855], [3.167, 5.831, 18.671], [5.399, 7.659, 22.858], [6.018, 7.542, 15.412], [7.072, 0.626, 19.109], [8.218, 0.659, 22.818], [5.806, 7.662, 17.476], [4.254, 2.408, 22.429], [4.422, 4.028, 18.632], [3.002, 5.905, 20.838], [9.585, 0.637, 19.056], [1.591, 4.156, 21.322], [3.008, 9.419, 20.84], [1.699, 2.268, 16.939], [5.735, 9.411, 21.048], [8.385, 2.445, 18.635], [7.063, 5.895, 17.147], [2.96, 4.16, 22.796], [9.512, 2.404, 22.439], [0.475, 5.905, 21.039], [9.648, 7.629, 18.864], [8.214, 7.659, 22.813], [6.845, 4.159, 21.339], [0.156, 4.155, 22.857], [6.705, 0.553, 15.351], [3.007, 2.406, 20.839], [9.786, 6.256, 16.728], [2.96, 7.66, 22.79], [3.384, 4.14, 15.798], [8.461, 9.418, 18.754], [7.245, 9.431, 17.153], [9.509, 5.904, 22.438], [4.341, 7.54, 18.958], [8.214, 4.158, 22.813], [8.264, 9.416, 20.857], [0.35, 2.454, 15.276], [0.161, 0.656, 22.86], [1.82, 7.596, 19.184], [6.849, 0.66, 21.342], [9.966, 0.98, 14.374], [5.734, 2.409, 21.049], [6.844, 7.66, 21.339], [4.266, 1.581, 12.831], [9.795, 9.399, 16.904], [10.283, 4.284, 14.938], [2.287, 1.847, 14.56], [7.013, 6.144, 15.441], [5.794, 9.322, 14.315], [3.107, 2.593, 15.753], [0.602, 0.498, 17.657], [6.854, 2.613, 17.211], [5.49, 2.949, 19.334], [1.477, 5.486, 12.288], [8.279, 9.279, 13.996], [4.993, 5.856, 13.391], [4.694, 9.546, 17.446], [3.09, 5.7, 15.908], [3.938, 4.717, 11.896], [4.321, 2.287, 10.957], [8.318, 6.163, 14.615], [9.485, 1.762, 16.717]]}, "structure_after_r2SCAN": {"cell_angstrom": [10.5, 10.5, 28.0], "elements": "O O O Si O Si O Si O O O Si Si O Si O Si O O Si O O O Si Si O O O Si Si O Si O Si O Si O Si O Si O O Si O Si O O O O Si O O O O O O O O O O Si O Si O Si O O O O O Si O Hf Hf O Hf O O O O O O Hf O Hf Hf O Hf O Hf O O O O O Hf Hf Hf O O Hf O Hf O O O O Hf Hf O O O Hf O O O Hf O O Hf O O O Hf O O O O O O Hf O Hf O O O Hf O O Hf O O Hf O O O O Be Tm Be Tm O Be O O Tm O Be O Tm O O", "tags": "111010011010001111101001000000111001010101100100101101010011110010001110222112122122121111221112111212121121212122121122212221212111212212121221111111111111111111", "positions_angstrom": [[2.555, 5.868, 9.85], [2.27, 0.094, 12.426], [4.513, 0.564, 9.733], [3.048, 6.274, 8.37], [5.638, 5.458, 9.422], [3.704, 4.766, 5.905], [3.866, 1.414, 7.416], [1.67, 9.256, 11.771], [0.634, 6.803, 14.389], [5.513, 8.206, 5.29], [6.257, 4.763, 14.777], [8.765, 9.824, 6.223], [5.03, 0.634, 8.232], [2.208, 0.648, 5.467], [1.907, 6.651, 13.372], [5.805, 7.917, 12.592], [5.598, 7.001, 8.887], [10.07, 10.328, 9.699], [8.339, 1.716, 9.759], [8.962, 6.721, 6.414], [6.788, 5.831, 11.664], [8.94, 5.704, 7.694], [10.147, 10.12, 5.379], [2.579, 4.937, 11.157], [7.987, 1.631, 8.21], [7.657, 6.452, 5.444], [0.04, 3.918, 8.851], [5.44, 9.821, 7.341], [5.764, 9.775, 5.734], [8.961, 4.293, 8.49], [2.343, 7.92, 12.431], [6.853, 7.483, 11.452], [2.168, 3.434, 10.537], [3.611, 1.467, 5.815], [2.461, 5.691, 5.302], [6.66, 4.689, 10.448], [8.666, 0.412, 7.413], [9.399, 0.955, 10.657], [1.766, 6.825, 7.549], [1.051, 10.359, 9.028], [6.324, 6.992, 7.488], [8.15, 4.587, 9.834], [3.32, 0.676, 13.55], [6.371, 1.542, 8.282], [6.106, 6.777, 5.882], [0.132, 9.062, 12.245], [8.414, 3.063, 7.56], [5.112, 5.533, 5.479], [1.85, 9.438, 10.139], [1.471, 6.856, 5.94], [6.348, 7.906, 9.978], [1.405, 1.484, 8.968], [4.819, 0.511, 5.139], [4.679, 5.884, 16.819], [8.879, 8.308, 6.819], [6.156, 3.289, 10.915], [3.632, 4.993, 7.526], [3.628, 3.132, 5.493], [3.219, 6.305, 14.286], [8.657, 0.216, 11.867], [9.057, 9.237, 12.426], [8.337, 8.058, 11.59], [1.202, 9.896, 5.885], [1.726, 8.403, 5.405], [9.96, 5.759, 14.993], [1.096, 9.805, 7.489], [4.09, 7.516, 8.569], [7.354, 10.024, 5.406], [4.527, 1.98, 16.451], [10.471, 2.139, 11.011], [0.838, 2.791, 9.78], [10.402, 6.494, 5.672], [4.57, 9.288, 22.263], [9.827, 9.283, 22.275], [5.717, 0.535, 22.697], [3.452, 9.102, 18.576], [2.236, 4.051, 19.044], [0.791, 2.283, 20.878], [5.042, 1.456, 18.809], [6.043, 5.787, 20.878], [5.713, 4.037, 22.692], [2.121, 9.124, 17.085], [4.566, 5.784, 22.262], [8.573, 2.283, 20.692], [6.092, 0.667, 17.203], [1.908, 0.535, 21.16], [7.149, 3.736, 19.168], [0.87, 7.521, 17.284], [3.982, 9.998, 14.404], [8.758, 5.775, 18.419], [0.794, 9.284, 20.88], [8.568, 5.786, 20.691], [2.405, 0.507, 18.985], [9.644, 4.028, 18.45], [2.214, 6.06, 16.875], [1.903, 7.534, 21.156], [5.551, 3.942, 16.435], [3.251, 2.375, 18.452], [7.376, 7.552, 18.976], [3.277, 0.54, 22.636], [8.827, -0.057, 15.42], [0.47, 7.529, 22.69], [3.419, 5.704, 18.521], [5.713, 7.535, 22.694], [6.179, 7.377, 15.253], [7.369, 0.502, 18.934], [8.531, 0.535, 22.654], [6.056, 7.52, 17.33], [4.568, 2.284, 22.265], [4.717, 3.921, 18.493], [3.316, 5.781, 20.673], [9.882, 0.494, 18.904], [1.904, 4.033, 21.158], [3.322, 9.296, 20.675], [1.904, 2.205, 16.796], [6.048, 9.288, 20.883], [8.669, 2.325, 18.468], [7.286, 5.764, 16.996], [3.274, 4.036, 22.631], [9.825, 2.28, 22.275], [0.788, 5.782, 20.875], [9.928, 7.506, 18.714], [8.528, 7.535, 22.648], [7.158, 4.035, 21.174], [0.47, 4.032, 22.692], [6.906, 0.492, 15.244], [3.321, 2.282, 20.674], [9.973, 6.125, 16.609], [3.274, 7.537, 22.626], [3.614, 4.037, 15.61], [8.744, 9.287, 18.584], [7.492, 9.309, 16.98], [9.822, 5.781, 22.274], [4.619, 7.418, 18.8], [8.527, 4.034, 22.648], [8.577, 9.292, 20.692], [0.519, 2.401, 15.156], [0.474, 0.532, 22.695], [2.098, 7.471, 19.017], [7.163, 0.536, 21.177], [10.174, 0.891, 14.278], [6.047, 2.285, 20.884], [7.158, 7.536, 21.175], [4.445, 1.524, 12.794], [10.037, 9.286, 16.742], [10.489, 4.234, 14.754], [2.437, 1.788, 14.442], [7.22, 6.005, 15.301], [5.927, 9.263, 14.292], [3.246, 2.506, 15.663], [0.876, 0.376, 17.471], [7.065, 2.512, 17.066], [5.788, 2.858, 19.167], [1.542, 5.469, 12.288], [8.424, 9.172, 13.916], [5.164, 5.842, 13.355], [4.947, 9.421, 17.262], [3.29, 5.584, 15.776], [4.003, 4.709, 11.847], [4.359, 2.3, 10.936], [8.514, 6.09, 14.47], [9.689, 1.673, 16.606]]}, "notes_on_the_results": {"known_limit": "Where our DFT code holds a lanthanide's 4f shell in the core, it uses pslibrary's PAW files with an added f projector. That projector was set by agreement with VASP, so a repeat in VASP isn't wholly independent. "}, "run_times": ["melt and quench of 2 cells with the learned potential PET-MAD, 64 runs (162 atoms): 2,083 to 5,245 s each on 4 vCPUs (AMD EPYC, Intel Xeon).", "r²SCAN relaxation in our DFT code, 128 runs (162 atoms): 116 to 1,040 s each on 16 vCPUs (AMD EPYC, Intel Xeon).", "HSE06 single point in our DFT code, 4 runs (162 atoms): 441 to 1,067 s each on 16 vCPUs (AMD EPYC, Intel Xeon)."]}